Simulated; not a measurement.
{"formula": "Y4Pd15Bi", "space_group": "P4/mmm", "property": "Bader charges", "method": {"name": "r²SCAN, with Bader's analysis of the density", "program": "our DFT code", "known_error": "In our tests on over 100 crystals, our DFT code's and VASP's mean charges of an element differed by 0.01 e in the median, and by about 0.3 e at most, in perchlorates, where our DFT code's match a calculation with all the electrons."}, "notes": ["Sites are numbered by element in the order of the structure's list, and are given only where an element's atoms differ by 0.05 e or more.", "A Bader charge is not an oxidation state: in a salt it's usually smaller, and in an alloy it also counts how the atoms share the space.", "Our own script averages the atoms' charges, and gives any maximum of the density on a bond between two like atoms of a non-metal or metalloid to those atoms.", "Electrons between the atoms, as in an electride, count as an atom's unless the density has a maximum there.", "The values leave out spin–orbit coupling."], "values": {"mean_charges_e": {"Y": 1.74, "Pd": -0.51, "Bi": 0.7}, "charges_of_unlike_sites_e": {"Pd1": -0.24, "Pd2": -0.59, "Pd3": -0.57, "Pd4": -0.58, "Pd5": -0.4, "Pd6": -0.58}, "mean_basin_volumes_Å3": {"Y": 13.2, "Pd": 18.1, "Bi": 18.5}}, "structure": {"cell": {"a": 4.095, "c": 20.472}, "sites": [["Y", "2g", 0, 0, 0.2014], ["Y", "2g", 0, 0, 0.4002], ["Pd", "1c", 0.5, 0.5, 0], ["Pd", "2e", 0, 0.5, 0.5], ["Pd", "2h", 0.5, 0.5, 0.1977], ["Pd", "2h", 0.5, 0.5, 0.3997], ["Pd", "4i", 0, 0.5, 0.0991], ["Pd", "4i", 0, 0.5, 0.2995], ["Bi", "1a", 0, 0, 0]], "relaxed_in": "r²SCAN", "starting_structure": "a calculated one from the Alexandria database"}, "ground_state": {"method": "r²SCAN", "program": "our DFT code", "energy_above_hull_meV_per_atom": 0, "magnetic_order": "none"}, "run_times": {"this_property": ["Our DFT code, r²SCAN single point with Bader charges (20 atoms, 676 k-points): 45 s on 16 vCPUs (Intel Xeon)."]}}